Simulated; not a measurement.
{"formula": "C18H18N4O8S2Zn", "space_group": "P-1", "property": "electric field gradients and quadrupole couplings", "method": {"name": "r²SCAN+rVV10", "program": "dft", "known_error": "In our tests on 74 crystals, 83 quadrupole couplings of various elements lay typically 10% from the measured ones, and within 25% four times in five, though small ones can be far off."}, "notes": ["The gradients are for atoms at rest. Vzz is the tensor's principal value of largest size. A coupling is the size of eQVzz/h, for the isotope's tabulated quadrupole moment Q (Stone, IAEA, INDC(NDS)-0833, 2021). A site's number counts its element's sites in the structure's order.", "Our tests had no ²H, and no ¹⁴N in a molecule. Where water or a CH₃, NH₃ or NH₄ group turns, a measured coupling is an average, and can be far smaller.", "The remaining notes are on the crystal's structure and ground state.", "In a crystal of molecules, the gap in r²SCAN+rVV10 was typically 35 to 45% narrower than by G₀W₀ in our tests."], "caution": "Some of these results are doubtful; see the notes after them.", "structure": {"cell": {"a": 6.186, "b": 6.727, "c": 12.505, "alpha": 101.95, "beta": 95.27, "gamma": 106.49}, "sites": [["N", "2i", 0.0419, 0.9272, 0.832], ["N", "2i", 0.1102, 0.3091, 0.5876], ["H", "2i", 0.0818, 0.7089, 0.0845], ["H", "2i", 0.2188, 0.7037, 0.9878], ["H", "2i", 0.254, 0.6255, 0.2353], ["H", "2i", 0.2983, 0.2519, 0.4161], ["H", "2i", 0.2864, 0.3516, -0.0212], ["H", "2i", 0.3054, 0.1486, 0.2139], ["H", "2i", 0.3934, 0.9997, 0.8617], ["H", "2i", 0.4299, 0.9043, 0.6633], ["H", "2i", 0.3978, 0.3542, 0.0983], ["Zn", "1a", 0, 0, 0], ["C", "2i", 0.0565, 0.3605, 0.6907], ["C", "2i", 0.0667, 0.8179, 0.6064], ["C", "2i", 0.0717, 0.7537, 0.4883], ["C", "2i", 0.1421, 0.1945, 0.3569], ["C", "2i", 0.146, 0.1385, 0.2448], ["C", "2i", 0.1704, 0.661, 0.3056], ["C", "2i", 0.2351, 0.4436, 0.7915], ["C", "2i", 0.2438, 0.942, 0.7976], ["C", "2i", 0.2627, 0.8895, 0.6866], ["O", "2i", 0.1615, 0.4603, 0.8841], ["O", "2i", 0.1918, 0.8037, 0.0504], ["O", "2i", 0.3086, 0.2584, 0.0269], ["O", "2i", 0.4404, 0.495, 0.7807], ["S", "2i", 0.3211, 0.7459, 0.4355]], "relaxed_in": "r²SCAN+rVV10", "starting_structure": "a measured one from the Crystallography Open Database"}, "values": {"sites": {"N1": {"Vzz_1e21_V_per_m2": -6.81, "asymmetry": 0.14, "Vzz_axis": "at 59° to its shortest bond (to C)", "isotope": "14N", "quadrupole_coupling_size_MHz": 3.36, "highest_NQR_line_MHz": 2.64}, "N2": {"Vzz_1e21_V_per_m2": -8.73, "asymmetry": 0.18, "Vzz_axis": "at 56° to its shortest bond (to C)", "isotope": "14N", "quadrupole_coupling_size_MHz": 4.32, "highest_NQR_line_MHz": 3.43}, "H1": {"Vzz_1e21_V_per_m2": 3.18, "asymmetry": 0.11, "isotope": "2H", "quadrupole_coupling_size_MHz": 0.22, "highest_NQR_line_MHz": 0.171}, "H2": {"Vzz_1e21_V_per_m2": 3.47, "asymmetry": 0.12, "isotope": "2H", "quadrupole_coupling_size_MHz": 0.24, "highest_NQR_line_MHz": 0.187}, "H3": {"Vzz_1e21_V_per_m2": 2.88, "asymmetry": 0.05, "isotope": "2H", "quadrupole_coupling_size_MHz": 0.199, "highest_NQR_line_MHz": 0.152}, "H4": {"Vzz_1e21_V_per_m2": 2.87, "asymmetry": 0.05, "isotope": "2H", "quadrupole_coupling_size_MHz": 0.199, "highest_NQR_line_MHz": 0.152}, "H5": {"Vzz_1e21_V_per_m2": 3.35, "asymmetry": 0.13, "isotope": "2H", "quadrupole_coupling_size_MHz": 0.232, "highest_NQR_line_MHz": 0.181}, "H6": {"Vzz_1e21_V_per_m2": 2.84, "asymmetry": 0.09, "isotope": "2H", "quadrupole_coupling_size_MHz": 0.196, "highest_NQR_line_MHz": 0.152}, "H7": {"Vzz_1e21_V_per_m2": 2.67, "asymmetry": 0.08, "isotope": "2H", "quadrupole_coupling_size_MHz": 0.185, "highest_NQR_line_MHz": 0.142}, "H8": {"Vzz_1e21_V_per_m2": 2.89, "asymmetry": 0.08, "isotope": "2H", "quadrupole_coupling_size_MHz": 0.2, "highest_NQR_line_MHz": 0.154}, "H9": {"Vzz_1e21_V_per_m2": 2.89, "asymmetry": 0.14, "isotope": "2H", "quadrupole_coupling_size_MHz": 0.2, "highest_NQR_line_MHz": 0.157}, "Zn": {"Vzz_1e21_V_per_m2": -4.08, "asymmetry": 0.19, "isotope": "67Zn", "quadrupole_coupling_size_MHz": 12.0, "highest_NQR_line_MHz": 3.58}, "C1": {"Vzz_1e21_V_per_m2": -1.59, "asymmetry": 0.63}, "C2": {"Vzz_1e21_V_per_m2": 3.22, "asymmetry": 0.45}, "C3": {"Vzz_1e21_V_per_m2": -2.0, "asymmetry": 0.13}, "C4": {"Vzz_1e21_V_per_m2": 2.82, "asymmetry": 0.16}, "C5": {"Vzz_1e21_V_per_m2": 3.16, "asymmetry": 0.79}, "C6": {"Vzz_1e21_V_per_m2": -2.81, "asymmetry": 0.21}, "C7": {"Vzz_1e21_V_per_m2": 3.62, "asymmetry": 0.28}, "C8": {"Vzz_1e21_V_per_m2": 3.16, "asymmetry": 0.83}, "C9": {"Vzz_1e21_V_per_m2": 2.59, "asymmetry": 0.16}, "O1": {"Vzz_1e21_V_per_m2": -12.0, "asymmetry": 0.78, "isotope": "17O", "quadrupole_coupling_size_MHz": 7.41, "highest_NQR_line_MHz": 2.03}, "O2": {"Vzz_1e21_V_per_m2": -12.1, "asymmetry": 0.82, "isotope": "17O", "quadrupole_coupling_size_MHz": 7.49, "highest_NQR_line_MHz": 2.04}, "O3": {"Vzz_1e21_V_per_m2": -13.0, "asymmetry": 0.67, "isotope": "17O", "quadrupole_coupling_size_MHz": 8.04, "highest_NQR_line_MHz": 2.24}, "O4": {"Vzz_1e21_V_per_m2": -13.0, "asymmetry": 0.38, "isotope": "17O", "quadrupole_coupling_size_MHz": 8.05, "highest_NQR_line_MHz": 2.35}, "S": {"Vzz_1e21_V_per_m2": 14.5, "asymmetry": 0.27, "isotope": "33S", "quadrupole_coupling_size_MHz": 24.3, "highest_NQR_line_MHz": 12.3}}}, "ground_state": {"method": "r²SCAN+rVV10", "program": "dft", "energy_above_hull_meV_per_atom": 196, "magnetic_order": "none"}, "notes_on_the_results": {"notes": ["By Löwdin's projections, N1's p orbital along the axis of Vzz holds 1.58 electrons, and the two across it 1.20 each on average; N2's p orbital along the axis of Vzz holds 1.58 electrons, and the two across it 1.14 each on average. These counts move charge from anions to cations, so they compare only between sites with like neighbours, and to about 0.03 electron. In our tests such counts followed large changes of a gradient, but not always those of about 10%.", "Where the asymmetry is near 1, Vzz's sign and axis say little.", "The remaining notes are on the crystal's structure and ground state.", "Its volume ends 6% smaller than in the measured structure from which it began. The calculation leaves out thermal and zero-point expansion."]}, "run_times": {"this_property": ["r²SCAN+rVV10 single point with electric field gradients (51 atoms, 96 k-points): 26 s on 16 vCPUs (AMD EPYC).", "r²SCAN+rVV10 single point (51 atoms, 96 k-points): 37 s on 16 vCPUs (AMD EPYC).", "Together these used 17 vCPU-minutes."]}}